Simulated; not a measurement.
{"formula": "GdLuCu2O2S2", "space_group": "P4mm", "property": "orbital make-up of the electronic states", "method": {"name": "r²SCAN, with Löwdin's projections of the states", "program": "our DFT code", "known_error": "In our tests on 61 crystals, our DFT code and VASP agreed within 0.05 eV on a centre and 1 point on a share nine times in ten, but another choice of orbitals often changes a share by 10 to 60% of itself, and typically moves a centre by 0.1 eV, or by 0.3 for an early metal's d and 0.7 for a metal's p."}, "notes": ["Our DFT code projects the states on free atoms' orbitals, made orthogonal by Löwdin's method, and our own script averages over energy, so counts and shares are approximate.", "A shell's centre is the mean energy of the middle 80% of its filled states, over all its element's atoms, and its marks are the means around their 10% and 90% points. Its count includes its share of the bonds, so a formally empty shell has one too.", "What a shell has below the lowest energy that is counted, as in the 2s bands of N, O and F, is left out, so its count can be short.", "r²SCAN puts Gd's filled 4f states about 3 eV too high, and its empty ones too low.", "Energies are from the valence-band top, and states are counted down to −12 eV. A shell may have gaps between its marks, so its centre is a mean and needn't be a level. Weight in a distant band can pull a mark far out, and the centre too.", "The shares of the highest filled and the lowest empty state are means over any states that are degenerate with them. Those within 0.3 eV can differ, since a flatter band nearby can outweigh that state.", "The d shells of Gd and Lu are wide enough to take in part of the neighbours' states, so their weight in the filled states can be too high.", "r²SCAN puts Lu's filled 4f levels too high, so their centre is too shallow.", "These states are calculated without spin–orbit coupling, which would split Gd 4f and Lu 4f.", "The remaining notes are on the crystal's structure and ground state.", "The gap in r²SCAN is typically 20 to 30% too narrow, by our tests.", "r²SCAN can choose the wrong magnetic order, or give one to a crystal that really has none."], "caution": "Some of these results are doubtful; see the notes after them.", "values": {"filled_shells": {"Gd 5d": {"electrons_per_atom": 1.3, "centre_eV": -4.3, "lower_mark_eV": -5.9, "upper_mark_eV": -1.8}, "Gd 4f": {"electrons_per_atom": 7.1, "centre_eV": -4.32, "lower_mark_eV": -4.7, "upper_mark_eV": -3.7}, "Lu 5d": {"electrons_per_atom": 1.3, "centre_eV": -4.34, "lower_mark_eV": -5.9, "upper_mark_eV": -2.0}, "Lu 4f": {"electrons_per_atom": 14.0, "centre_eV": -4.14, "lower_mark_eV": -4.5, "upper_mark_eV": -3.6}, "Cu 3d": {"electrons_per_atom": 9.8, "centre_eV": -2.12, "lower_mark_eV": -4.0, "upper_mark_eV": -0.8}, "O 2p": {"electrons_per_atom": 4.8, "centre_eV": -3.93, "lower_mark_eV": -5.4, "upper_mark_eV": -2.4}, "S 3p": {"electrons_per_atom": 4.9, "centre_eV": -3.91, "lower_mark_eV": -6.0, "upper_mark_eV": -0.6}}, "shares_within_0.3_eV_of_the_valence_band_top_percent": {"Cu 3d": 46, "S 3p": 46, "O 2p": 3, "Gd 5d": 1, "Lu 5d": 1, "the rest": 2}, "shares_within_0.3_eV_of_the_conduction_band_bottom_percent": {"S 3p": 15, "Lu 5d": 9, "Cu 3d": 2, "O 2p": 1, "Gd 5d": 1, "Gd 4f": 1, "the rest": 72}, "shares_of_the_highest_filled_state_percent": {"S 3p": 50, "Cu 3d": 43, "O 2p": 4, "Lu 5d": 1, "Gd 5d": 1, "the rest": 1}, "shares_of_the_lowest_empty_state_percent": {"S 3p": 11, "Lu 5d": 8, "Cu 3d": 2, "the rest": 78}}, "structure": {"cell": {"a": 3.794, "c": 8.34}, "sites": [["Gd", "1a", 0, 0, 0], ["Lu", "1b", 0.5, 0.5, 0.2748], ["Cu", "2c", 0.5, 0, 0.6366], ["O", "2c", 0.5, 0, 0.1464], ["S", "1a", 0, 0, 0.465], ["S", "1b", 0.5, 0.5, 0.8146]], "relaxed_in": "r²SCAN", "starting_structure": "a calculated one from the Open Quantum Materials Database"}, "ground_state": {"method": "r²SCAN", "program": "our DFT code", "energy_above_hull_meV_per_atom": 42, "magnetic_order": "antiferromagnetic"}, "notes_on_the_results": {"notes": ["The rest of the states lies in shells that aren't named, such as most elements' outer s, or in no orbital, as between the atoms. At the conduction-band bottom it is so large that the named shells are a poor description. Most metals' empty p shells aren't projected on, so their neighbours' counts and shares take in part of that weight."]}, "run_times": {"this_property": ["Our DFT code, r²SCAN single point with density of states (16 atoms, 75 k-points, 847-point k-mesh for the density of states, spin-polarised): 49 s on 16 vCPUs (Intel Xeon)."]}}